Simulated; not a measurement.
{"formula": "NaMgSnCl6", "space_group": "P-31c", "property": "relaxed structure and formation energy", "method": {"name": "r²SCAN+rVV10", "program": "dft"}, "notes": ["A learned potential took the relaxation's first steps, and DFT finished it. No distortion of lower symmetry was looked for, except any that an order of spins or orbitals brings, so the crystal may be unstable against one.", "The values with spin–orbit coupling rest on a further run, with no atom moved and the spins started along c. All the others leave it out.", "The hull is built from a list of measured and predicted phases of these elements, in the same method. Most of those were relaxed by a learned potential and then loosely by DFT, which in a few left the potential's cell as it was.", "The formation energy is relative to bcc Na, hcp Mg, grey Sn and Cl₂ molecules.", "Our list of phases has no other structure of this formula, so none was compared.", "r²SCAN+rVV10 can choose the wrong magnetic order, or give one to a crystal that really has none."], "caution": "Some of these results are doubtful; see the notes after them.", "structure": {"cell": {"a": 6.53, "c": 12.08}, "sites": [["Na", "2b", 0, 0, 0], ["Mg", "2c", "1/3", "2/3", 0.25], ["Sn", "2d", "2/3", "1/3", 0.25], ["Cl", "12i", 0.0138, 0.3612, 0.1303]], "relaxed_in": "r²SCAN+rVV10", "before_relaxation": {"source": "a calculated one from the Alexandria database", "space_group": "P-31c", "cell": {"a": 6.65, "c": 12.612}, "sites": [["Na", "2b", 0, 0, 0], ["Mg", "2c", "1/3", "2/3", 0.25], ["Sn", "2d", "2/3", "1/3", 0.25], ["Cl", "12i", 0.0144, 0.3655, 0.134]]}}, "values": {"formation_energy_eV_per_atom": -1.701, "energy_above_hull_meV_per_atom": 76, "cohesive_energy_eV_per_atom": 3.29, "band_gap_eV": 0.31, "gap_is_direct": false, "least_direct_gap_eV": 2.52, "density_g_per_cm3": 2.82, "volume_Å3_per_atom": 24.79, "magnetic_order": "ferromagnetic", "kind_of_order_is_decided_in_this_method": false, "net_moment_μB_per_formula_unit": 1.0, "formation_energy_with_spin_orbit_eV_per_atom": -1.698, "band_gap_with_spin_orbit_eV": 0.31, "dimensions_of_bonding": 3, "is_polar": false, "nearest_neighbours_Å": {"Mg–Cl": 2.5, "Sn–Cl": 2.62, "Na–Cl": 2.8}, "neighbours": {"Na": "6 Cl at 2.80 Å [NaCl₆ octahedron]", "Mg": "6 Cl at 2.50 Å [MgCl₆ octahedron]", "Sn": "6 Cl at 2.62 Å [SnCl₆ octahedron, angles 83 to 93°]", "Cl": "1 Mg at 2.50 Å, 1 Sn at 2.62 Å and 1 Na at 2.80 Å"}, "shortest_distances_of_other_pairs_Å": {"Mg–Sn": 3.77}, "lowest_mixture_of_other_formulas": [{"formula": "Na2SnCl6", "space_group": "P2_1/c", "share_of_atoms": 0.5, "formation_energy_eV_per_atom": -1.663, "structure_is_by_analogy": true}, {"formula": "MgCl2", "space_group": "R-3m", "share_of_atoms": 0.333, "formation_energy_eV_per_atom": -2.229, "structure_is_from": "the Materials Project"}, {"formula": "SnCl2", "space_group": "Pnma", "share_of_atoms": 0.167, "formation_energy_eV_per_atom": -1.218, "structure_is_from": "the Materials Project"}], "energy_above_that_mixture_meV_per_atom": 76}, "notes_on_the_results": {"notes": ["Through its 6 Cl, Na shares corners with 6 Mg and 6 Sn. Through its 6 Cl, Mg shares edges with 3 Sn, and corners with 6 Na. Through its 6 Cl, Sn shares edges with 3 Mg, and corners with 6 Na.", "The magnetic order is undecided, since the lowest states are too close to rank with confidence.", "The gap depends on the order: in r²SCAN+rVV10 and on the same k-points, another state, with opposed spins and no net moment, has a gap that is 0.09 eV wider.", "The band gap runs from the top of the valence bands at a point near k = (0.36, 0, 0) in the majority spin to the bottom of the conduction bands at Γ in the other. The least direct gap within one spin lies at Γ. Here k is in the reciprocal axes of the conventional cell.", "In r²SCAN+rVV10, a gap as narrow as this crystal's is often half the real one, or less.", "By the formula's charges, its Sn has a partly filled s shell, so in the real crystal those ions may split into two valences, and have no moments. In our tests the lowest forms of BaBiO₃, SrBiO₃ and BiO₂ had two Bi sites and no moments."], "on_the_method": {"known_error": "On compounds with a large volume per atom in our tests, it missed measured formation enthalpies by 0.06 eV per atom and volumes by 1.7% on average. Its competing phases and elements may have used any of our builds. Put on one zero, their energies agreed within 0.13 meV per atom in nine of ten, but about one magnetic run in fifty ended in another state."}}, "run_times": {"relaxation_and_ground_state": ["The learned potential PET-MAD, first guess at the structure, which DFT may not use (18 atoms): 9 s on 4 vCPUs (Intel Xeon).", "r²SCAN+rVV10 single point, 2 runs (18 atoms): 5 s (48 k-points, light settings) and 9 s (32 k-points, spin-polarised) on 4 vCPUs (AMD EPYC).", "r²SCAN+rVV10 single point, 10 runs (spin-polarised): from 10 s (18 atoms, 48 k-points, light settings) to 46 s (36 atoms, 48 k-points, light settings) on 16 vCPUs (Intel Xeon), summing to 3.3 min.", "r²SCAN+rVV10 relaxation (18 atoms, 48 k-points, spin-polarised, 6 steps): 15 s on 16 vCPUs (Intel Xeon).", "r²SCAN+rVV10 single point with band energies, 3 runs (18 atoms, spin-polarised): from 6 s (32 k-points, bands at 16 k-points) to 24 s (108 k-points, bands at 52 k-points) on 16 vCPUs, summing to 37 s.", "r²SCAN+rVV10+SOC single point with band energies (18 atoms, 32 k-points, bands at 16 k-points): 31 s on 16 vCPUs (Intel Xeon).", "Together these used 76 vCPU-minutes."]}}